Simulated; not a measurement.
{"formula": "GdCu5", "space_group": "F-43m", "property": "electric field gradients and quadrupole couplings", "method": {"name": "r²SCAN", "program": "dft", "known_error": "In our tests on 74 crystals, none a known magnet or with a U, 83 quadrupole couplings lay typically 10% from the measured ones, but small ones can be far off, and in four salts with nearly degenerate d orbitals Fe's Mössbauer splittings were mostly 1.6 to 3 times too large."}, "notes": ["The gradients are for atoms at rest. Vzz is the tensor's principal value of largest size. A coupling is the size of eQVzz/h, for the isotope's tabulated quadrupole moment Q (Stone, IAEA, INDC(NDS)-0833, 2021). A site's number counts its element's sites in the structure's order.", "Spin–orbit coupling is left out, which can move the gradients at and beside Gd. In our tests it moved some heavy elements' by next to nothing, and Bi's in Bi₂Se₃ by over half.", "The gradient at Gd is less sure than the known error says: in our tests on three metals, Gd's was 0.4 to 1.6 times the measured one.", "The gradients are those of the magnetic state, whose order, uneven filling of the orbitals or slight distortion can give a site a gradient or an asymmetry that the structure's symmetry forbids. Where it makes a site's atoms differ, the largest is given. An NQR line leaves out the hyperfine field of that order, which would split it.", "The remaining notes are on the crystal's structure and ground state.", "r²SCAN can choose the wrong magnetic order in a metal."], "caution": "Some of these results are doubtful; see the notes after them.", "values": {"sites": {"Gd": {"Vzz_1e21_V_per_m2": -0.16, "asymmetry": 0.0, "isotope": "155Gd", "quadrupole_coupling_size_MHz": 4.91, "highest_NQR_line_MHz": 2.45}, "Cu1": {"Vzz_1e21_V_per_m2": -0.03}, "Cu2": {"Vzz_1e21_V_per_m2": -4.19, "asymmetry": 0.0, "Vzz_axis": "along ⟨111⟩", "isotope": "63Cu", "quadrupole_coupling_size_MHz": 22.3, "highest_NQR_line_MHz": 11.2}}}, "structure": {"cell": {"a": 7.003}, "sites": [["Gd", "4a", 0, 0, 0], ["Cu", "4c", 0.25, 0.25, 0.25], ["Cu", "16e", 0.6234, 0.6234, 0.6234]], "relaxed_in": "r²SCAN", "starting_structure": "a calculated one from the Open Quantum Materials Database"}, "ground_state": {"method": "r²SCAN", "program": "dft", "energy_above_hull_meV_per_atom": 26, "magnetic_order": "antiferromagnetic"}, "notes_on_the_results": {"notes": ["At Cu1, a coarser mesh of k-points changes the gradient by 48%.", "By Löwdin's projections, Cu1's d orbitals hold 9.76 electrons, and dxy + dx²−y² − (dxz + dyz)/2 − dz² is 0.00, with z along the axis of Vzz; Cu2's d orbitals hold 9.74 electrons, and dxy + dx²−y² − (dxz + dyz)/2 − dz² is 0.00, with z along the axis of Vzz. These counts move charge from anions to cations, so they compare only between sites with like neighbours, and to about 0.03 electron. A positive imbalance makes Vzz more positive, but uneven p orbitals, which aren't counted, often outweigh it.", "The structure's symmetry would allow no gradient at Cu1, but the magnetic order, or a distortion too slight to be shown, breaks that symmetry.", "At Gd, a coarser mesh of k-points may change the gradient by up to a quarter, or by 0.04 × 10²¹ V/m² where it is small.", "At Cu1 the asymmetry comes out as 0.00, with Vzz along ⟨111⟩ (towards a neighbouring Gd), and 63Cu's coupling and highest NQR line as 0.141 and 0.071 MHz. Only Vzz is given as a value, and it shows only that the gradient is near zero, since in a metal so small a one may be mostly the k-mesh's noise.", "The remaining notes are on the crystal's structure and ground state.", "The crystal lies 26 meV per atom above another structure of this formula, a measured one (COD 1524183) in space group P6/mmm."]}, "run_times": {"this_property": ["r²SCAN single point with electric field gradients, 2 runs (12 atoms, spin-polarised): 46 s (500 k-points) and 2.4 min (1,323 k-points) on 16 vCPUs (AMD EPYC).", "r²SCAN single point (12 atoms, 512 k-points, spin-polarised): 2.6 min on 16 vCPUs (AMD EPYC).", "Together these used 93 vCPU-minutes."]}}